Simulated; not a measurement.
{"formula": "RbNaB2Cl8", "space_group": "R-3m", "property": "effective masses", "method": {"name": "r²SCAN+rVV10 without spin–orbit coupling or phonons, as the bare bands' conductivity masses, averaged over each edge's carriers at 300 K", "program": "The DFT code and BoltzTraP2 26.3.1", "known_error": "We have no test on bands as narrow as its holes', whose masses depend strongly on the functional, and whose real carriers often hop as small polarons, while in our tests the electrons' masses of 12 semiconductors were 8% off HSE06's."}, "notes": ["A carrier's mass is the harmonic mean over directions.", "The distance to the next band is the least at one k-point, among the states within 0.1 eV of the edge.", "Coordinates of k are in the reciprocal axes of the conventional cell.", "The remaining notes are on the crystal's structure and ground state.", "The gap of a halide in r²SCAN+rVV10 is typically 25 to 35% too narrow, by our tests."], "caution": "The crystal's structure or ground state is in some doubt; see the notes after the results.", "values": {"electron_mass_mₑ": 0.85, "electron_masses_by_direction_mₑ": {"in the ab plane": 0.77, "along c": 1.1}, "electron_density_of_states_mass_mₑ": 1.3, "effective_density_of_conduction_states_at_300_K_per_cm3": 3.5e+19, "conduction_bottom_at": "near k = (0, 0, 0.86)", "distance_to_the_next_conduction_band_eV": 0.17, "hole_mass_mₑ": 4.6, "hole_masses_by_direction_mₑ": {"in the ab plane": 4.5, "along c": 4.8}, "hole_density_of_states_mass_mₑ": 12, "effective_density_of_valence_states_at_300_K_per_cm3": 1e+21, "valence_top_at": "near k = (0.14, 0, 0.5)", "distance_to_the_next_valence_band_eV": 0.0}, "structure": {"cell": {"a": 6.45, "c": 23.567}, "sites": [["Rb", "3a", 0, 0, 0], ["Na", "3b", 0, 0, 0.5], ["B", "6c", 0, 0, 0.2301], ["Cl", "6c", 0, 0, 0.1524], ["Cl", "18h", 0.1564, 0.8436, 0.258]], "relaxed_in": "r²SCAN+rVV10", "starting_structure": "a calculated one, made by putting other elements into a structure from the Materials Project or the Crystallography Open Database and relaxing it with the learned potential PET-OMat"}, "ground_state": {"method": "r²SCAN+rVV10", "program": "dft", "energy_above_hull_meV_per_atom": 12, "magnetic_order": "none"}, "notes_on_the_results": {"notes": ["The remaining notes are on the crystal's structure and ground state.", "The crystal lies 12 meV per atom above another structure of this formula, one from Alexandria in space group R-3."]}, "run_times": {"this_property": ["r²SCAN+rVV10 single point with band energies, 2 runs (12 atoms, 36 k-points): 15 s (bands at 2 k-points) and 28 s (bands at 28 k-points) on 4 vCPUs (Intel Xeon).", "r²SCAN+rVV10 single point with band energies, 4 runs (12 atoms, 36 k-points): from 10 s (bands at 170 k-points) to 21 s (bands at 131 k-points) on 16 vCPUs (Intel Xeon), summing to 56 s.", "BoltzTraP2, band interpolation and Boltzmann transport (12 atoms, 8 bands, 297 irreducible k-points): 4 s on 4 vCPUs (AMD EPYC).", "Together these used 18 vCPU-minutes."]}}